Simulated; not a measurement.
{"formula": "Ba7Bi3N2", "space_group": "Cmmm", "property": "electric field gradients and quadrupole couplings", "method": {"name": "r²SCAN+rVV10", "program": "dft", "known_error": "In our tests on 74 crystals, none a known magnet or with a U, 83 quadrupole couplings lay typically 10% from the measured ones, but small ones can be far off, and in four salts with nearly degenerate d orbitals Fe's Mössbauer splittings were mostly 1.6 to 3 times too large."}, "notes": ["Spin–orbit coupling is left out, which can move the gradients at and beside Bi. In our tests it moved some heavy elements' by next to nothing, and Bi's in Bi₂Se₃ by over half.", "The gradients are those of the magnetic state, whose order, uneven filling of the orbitals or slight distortion can give a site a gradient or an asymmetry that the structure's symmetry forbids. An NQR line leaves out the hyperfine field of that order, which would split it.", "The remaining notes are on the crystal's structure and ground state.", "r²SCAN+rVV10 can give a metal moments that are too large, or that the real one lacks, and can choose the wrong order."], "caution": "Some of these results are doubtful; see the notes after them.", "structure": {"cell": {"a": 5.639, "b": 28.334, "c": 5.165}, "sites": [["Ba", "2a", 0, 0, 0], ["Ba", "4i", 0, 0.2027, 0], ["Ba", "4i", 0, 0.3999, 0], ["Ba", "4j", 0, 0.1007, 0.5], ["Bi", "2c", 0.5, 0, 0.5], ["Bi", "4j", 0, 0.3122, 0.5], ["N", "4i", 0, 0.1013, 0]], "relaxed_in": "r²SCAN+rVV10", "starting_structure": "a calculated one from the Alexandria database"}, "values": {"sites": null}, "ground_state": {"method": "r²SCAN+rVV10", "program": "dft", "energy_above_hull_meV_per_atom": 98, "magnetic_order": "antiferromagnetic", "kind_of_order_is_decided_in_this_method": false}, "notes_on_the_results": {"notes": ["The gradients are for atoms at rest. Vzz is the tensor's principal value of largest size, in 10²¹ V/m², and η its asymmetry. C_Q is the size of eQVzz/h, for ²⁰⁹Bi, which has spin 9/2 and Q = −422 mb (arXiv:2503.19488). A site's number counts its element's sites in the structure's order. None is given as a value, since a gradient at Bi didn't settle.", "At Bi1, Vzz = +11.1 along a and η = 0.94, so ²⁰⁹Bi has C_Q = 113 MHz and its highest NQR line at 17.4 MHz. A coarser mesh of k-points changes it by 9%.", "The gradient at Bi2 didn't settle, since its Vzz of about +4.20 changes by 1.79 on a coarser mesh of k-points.", "By Löwdin's projections, Bi1's p orbital along the axis of Vzz holds 1.27 electrons, and the two across it 1.30 each on average. These counts move charge from anions to cations, so they compare only between sites with like neighbours, and to about 0.03 electron. In our tests an imbalance of under 0.2 electron followed the gradient poorly.", "Vzz at other sites: Ba1 −18.8, Ba2 +4.53, Ba3 −19.6, Ba4 −21.3, N +2.32.", "At another element's site that isn't called unsure, a coarser mesh of k-points may change the gradient by up to a quarter, or by 0.04 × 10²¹ V/m² where it is small.", "The remaining notes are on the crystal's structure and ground state.", "The magnetic order is undecided, since the lowest states are too close to rank with confidence."]}, "run_times": {"this_property": ["r²SCAN+rVV10 single point with electric field gradients (24 atoms, 240 k-points, spin-polarised, 800 eV cutoff): 5.4 min on 32 vCPUs (Intel Xeon).", "r²SCAN+rVV10 single point with electric field gradients (24 atoms, 120 k-points, spin-polarised, 800 eV cutoff): 4.9 min on 16 vCPUs (AMD EPYC).", "r²SCAN+rVV10 single point (24 atoms, 120 k-points, spin-polarised): 2.6 min on 16 vCPUs (Intel Xeon).", "Together these used 4.9 vCPU-hours."]}}